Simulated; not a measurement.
{"formula": "Ni2Mo3O8", "space_group": "P6_3mc", "property": "relaxed structure and ground state", "method": {"name": "LAK", "program": "VASP 6.6.1", "in_general": "The crystal is relaxed with density functional theory in VASP, a plane-wave PAW code, using LAK, a meta-GGA functional, with spin. DFT starts from a learned potential's guess (PET-MAD or PET-OMat) where that lies near the starting structure, and from the starting structure too where the guess goes far. A few collinear magnetic orders are tried wherever a moment survives, and the relaxation keeps the starting symmetry unless such an order lowers it. All this is at 0 K, for perfectly ordered crystals, without zero-point energy, spin–orbit coupling, a Hubbard U or long-range dispersion forces. VASP gives the energies, forces and stresses, and our own optimiser moves the atoms and the cell, with the stress corrected for the finite cutoff."}, "values": {"volume_Å3_per_atom": 11.18, "density_g_per_cm3": 6.09, "formation_energy_eV_per_atom": -1.941, "band_gap_eV": 1.58, "least_direct_gap_eV": 1.62, "magnetic_order": "ferromagnetic", "net_spin_moment_μB_per_formula_unit": 4.0, "largest_atomic_spin_moment_μB": 1.69}, "structure": {"cell": {"a": 5.79, "c": 10.008}, "sites": [["Ni", "2b", "1/3", "2/3", 0], ["Ni", "2b", "1/3", "2/3", 0.4394], ["Mo", "6c", 0.1448, 0.8552, 0.7022], ["O", "2a", 0, 0, 0.0603], ["O", "2b", "1/3", "2/3", 0.8045], ["O", "6c", 0.1688, 0.8312, 0.3178], ["O", "6c", 0.4887, 0.5113, 0.5852]], "relaxed_in": "LAK", "starting_structure": "a calculated one from the Materials Cloud three-dimensional crystals database, as copied in the data set Massive Atomic Diversity", "before_relaxation": {"space_group": "P6_3mc", "cell": {"a": 5.716, "c": 9.748}, "sites": [["Ni", "2b", "1/3", "2/3", 0], ["Ni", "2b", "1/3", "2/3", 0.4347], ["Mo", "6c", 0.1466, 0.8534, 0.6994], ["O", "2a", 0, 0, 0.0565], ["O", "2b", "1/3", "2/3", 0.8033], ["O", "6c", 0.1706, 0.8294, 0.3167], ["O", "6c", 0.4892, 0.5108, 0.58]]}}, "notes_on_the_results": {"notes": ["Relaxed Ni₂Mo₃O₈: space group P6_3mc, 26 atoms in the primitive cell, 11.18 Å³ per atom, 6.09 g/cm³", "Neighbours: Ni1 has 4 O (1 at 1.96 and 3 at 1.98 Å) [NiO₄ tetrahedron, angles 103 to 116°]. Ni2 has 6 O (3 at 2.05 and 3 at 2.14 Å) [NiO₆ octahedron, angles 78 to 96°]. Mo has 6 O at 1.96 to 2.15 Å and 2 Mo at 2.51 Å [MoO₆ octahedron, angles 78 to 101°]. O1 has 3 Mo at 2.03 Å. O2 has 1 Ni at 1.96 Å and 3 Mo at 2.15 Å. O3 has 2 Mo at 1.96 Å and 1 Ni at 2.05 Å. O4 has 2 Ni at 1.98 and 2.14 Å and 2 Mo at 2.10 Å. The shortest Ni–Mo distance is 3.24 Å and Ni–Ni 3.40 Å.", "DFT ends in this structure both from the starting structure and from a learned potential's guess.", "Formation energy: −1.941 eV per atom, from ferromagnetic fcc Ni (space group Fm-3m), bcc Mo (space group Im-3m) and O₂ molecules.", "Magnetism: undecided, since the lowest states are too close to rank with confidence. One has opposed spins and no net moment, and the results here are for another, which is ferromagnetic, with a net moment of 4.00 μB per formula unit (μ₀M = 0.321 T). The moments within atomic spheres, whose radii are about 0.4 of each atom's shortest bond and so grow with it, are Ni1 1.65, Ni2 1.69, O2 0.03, O3 0.04, O4 0.10 μB.", "This is the lowest state found from 38 collinear starts. On one structure close to the final one, rougher runs with fewer k-points give the states these energies in meV per Ni, by the share of Ni1–Ni2 pairs that are opposed: parallel, 0; none at 3.40 Å and half at 4.40 Å, +0.9; all at 3.40 Å and all at 4.40 Å, +2.5. With each relaxed and with the full k-points, the best other state lies 0.7 meV per Ni higher. In the rougher runs, an opposed order at +0.9 meV per Ni has a gap in LAK that is 0.07 eV wider than parallel spins'.", "Band gap (LAK): 1.58 eV, indirect, from M to a point near k = (0.29, 0.29, 0). Both edges belong to the minority spin. The least direct gap within one spin is 1.62 eV, at M. Here k is in the reciprocal axes of the conventional cell."]}, "run_times": {"this_calculation": ["The learned potential PET-OMat, first guess at the structure, which DFT may not use (26 atoms): 15 s on 4 vCPUs (AMD EPYC).", "VASP, LAK single point, 24 runs (light settings): from 7.9 min (26 atoms, 18 k-points) to 64 min (26 atoms, 100 k-points, spin-polarised) on 4 vCPUs, summing to 13 h.", "VASP, LAK single point, 41 runs (spin-polarised): from 13 min (26 atoms, 75 k-points, light settings) to 3.5 h (52 atoms, 50 k-points, light settings) on 16 vCPUs, summing to 37 h.", "The learned potential PET-OMat, finite-difference Hessian to precondition DFT's relaxation, 14 runs: from 10 s to 23 s (both of those: 26 atoms) on 4 vCPUs, summing to 3.6 min.", "VASP, LAK relaxation, 10 runs (spin-polarised): from 31 min (26 atoms, 32 k-points, 4 steps) to 4.5 h (26 atoms, 100 k-points, 7 steps) on 16 vCPUs (AMD EPYC), summing to 17 h.", "VASP, LAK relaxation, 3 runs (26 atoms, spin-polarised): from 1.9 h (48 k-points, 12 steps) to 4.1 h (75 k-points, 12 steps) on 32 vCPUs (AMD EPYC), summing to 9.5 h.", "VASP, LAK relaxation, unconverged (26 atoms, 48 k-points, spin-polarised, 26 steps): 4.5 h on 32 vCPUs (AMD EPYC).", "VASP, LAK single point with band energies (26 atoms, 60 k-points, bands at 70 k-points, spin-polarised): 46 min on 16 vCPUs (AMD EPYC).", "Together these used 1377 vCPU-hours."]}}